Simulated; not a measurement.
{"formula": "Li2YPuO6", "space_group": "R-3", "property": "magnetic ground state among collinear orders", "method": {"name": "r²SCAN", "program": "dft", "known_error": "On compounds of Ce, Yb and the actinides in our tests, it told rightly whether a magnet has a net moment or is an antiferromagnet in 29 of 41, and gave moments to 30 of 43 that have no magnetic order."}, "notes": ["The moments are spins alone, and a site's is that within a sphere whose radius is about 0.4 of its atom's shortest bond.", "The values with spin–orbit coupling rest on a further run, with no atom moved and the spins started along c. All the others leave it out. A small change in an actinide's spin doesn't show that the coupling matters little.", "A partly filled 5f shell has several states in r²SCAN, and a calculation can end in one that is up to 0.1 eV per atom above the lowest, with another gap and another ranking of the magnetic orders.", "The moments on plutonium are the spins alone, without the orbital moment, which opposes the spin and is usually as large or larger. The real moments on plutonium, and their order, may be quite different, or they may vanish.", "r²SCAN puts the filled 5f levels of plutonium too high and the empty ones too low, so the real gap may be much wider than r²SCAN's, as it was by 1.5 to 2 eV in our tests of three dioxides.", "With spin–orbit coupling a gap in r²SCAN is usually too narrow, so it needn't be nearer the real one than the gap without."], "caution": "Some of these results are doubtful; see the notes after them.", "values": {"magnetic_order": "antiferromagnetic", "kind_of_order_is_decided_in_this_method": true, "net_moment_μB_per_formula_unit": 0.0, "site_moments_μB": {"Pu": [1.16, -1.16], "O": [0.06, -0.06]}, "with_spin_orbit": {"sizes_of_spin_moments_μB": {"Pu": 1.07}}, "without_it_on_the_same_k_points": {"sizes_of_spin_moments_μB": {"Pu": 1.16}}, "list_of_orders": [{"order": "the ground state's order (spins opposed in none of the Pu–Pu pairs at 5.28 Å and all at 5.97 Å)", "energy_meV_per_magnetic_atom": -0.7}, {"order": "spins opposed in 2/3 of the Pu–Pu pairs at 5.28 Å and 1/3 at 5.97 Å", "energy_meV_per_magnetic_atom": -0.2}, {"order": "parallel spins", "energy_meV_per_magnetic_atom": 0}, {"order": "spins opposed in 2/3 of the Pu–Pu pairs at 5.28 Å and 2/3 at 5.97 Å", "energy_meV_per_magnetic_atom": 0.6}]}, "structure": {"cell": {"a": 5.279, "c": 15.405}, "sites": [["Li", "6c", 0, 0, 0.2018], ["Y", "3a", 0, 0, 0], ["Pu", "3b", 0, 0, 0.5], ["O", "18f", 0.0094, 0.3627, 0.2388]], "relaxed_in": "r²SCAN", "starting_structure": "a calculated one from the Alexandria database"}, "ground_state": {"method": "r²SCAN", "program": "dft", "energy_above_hull_meV_per_atom": 53}, "notes_on_the_results": {"notes": ["By their coarse meshes of k-points, the list's energies can be several meV off.", "Spins are parallel out to 5.28 Å, and opposed in all of the Pu–Pu pairs at 5.97 Å and in all at 7.97 Å. The spins form alternating (001) layers, 5.1 Å apart.", "This is the lowest state found from five collinear starts. The list's distances and energies, per Pu, are from rougher runs with fewer k-points, on the structure relaxed from parallel spins. With the full k-points, and relaxed only where that promised a gain, this state lies 0.7 meV per Pu below parallel spins. Relaxing this order promised next to no gain, so its structure is the one to which the parallel start relaxed. The list leaves out the state without moments, which lies at +695."]}}